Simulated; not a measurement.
{"formula": "BiZnO2F", "space_group": "P4mm", "property": "band gap under pressure", "method": {"name": "r²SCAN, from cells of slightly less and more volume with the shape and atoms relaxed, at 0 K", "program": "dft", "known_error": "In our tests of r²SCAN on nine mostly stiff crystals without moments, the gap's dE/d ln V was on average 1.0 eV from the measured one and its dE/dP 7 meV per GPa, though a soft crystal's error per GPa can be many times that."}, "notes": ["The slopes leave out spin–orbit coupling, which can change them.", "The remaining notes are on the crystal's structure and ground state.", "The gap of an oxide of Zn, Cd, In or tetravalent Sn in r²SCAN is often half the real one.", "With spin–orbit coupling a gap in r²SCAN is usually too narrow, so it needn't be nearer the real one than the gap without."], "caution": "Some of these results are doubtful; see the notes after them.", "values": {"gap_slope_with_pressure_meV_per_GPa": null, "gap_slope_with_log_volume_eV": 2.59, "least_direct_gap_slope_with_log_volume_eV": 0.74, "hydrostatic_bulk_modulus_GPa": null}, "structure": {"cell": {"a": 3.823, "c": 4.951}, "sites": [["Bi", "1a", 0, 0, 0], ["Zn", "1b", 0.5, 0.5, 0.3766], ["O", "2c", 0.5, 0, 0.2331], ["F", "1b", 0.5, 0.5, 0.7693]], "relaxed_in": "r²SCAN", "starting_structure": "a calculated one from the Open Quantum Materials Database"}, "ground_state": {"method": "r²SCAN", "program": "dft", "energy_above_hull_meV_per_atom": 27, "band_gap_eV": 1.54, "band_gap_with_spin_orbit_eV": 1.34, "magnetic_order": "none"}, "notes_on_the_results": {"notes": ["With 2% less and more volume (steps of 0.02 in ln V), and the shape and atoms relaxed, the pressure changes by +1.25 and −1.13 GPa, which is a bulk modulus of 59.6 GPa. Each 1% of volume changes a by 0.12% and c by 0.75%. Since layers, chains and molecules are too easily squeezed without dispersion forces, that modulus can't be trusted, and nor can a slope per GPa, so neither counts as a result.", "The r²SCAN gap changes by −52 meV when squeezed and by +52 meV when stretched, so dE/d ln V is 2.59 eV and dE/dP is −43.4 meV per GPa.", "The least direct gap changes by −15 meV when squeezed and by +14 meV when stretched, so its dE/d ln V is 0.74 eV and its dE/dP is −12.4 meV per GPa.", "A slope of under 1 eV in the volume is within the method's error, so even its sign is unsure."]}, "run_times": {"this_property": ["r²SCAN relaxation in a fixed cell, 5 runs (5 atoms, 490 k-points): from 9 s (1 step) to 17 s (5 steps) on 4 vCPUs (AMD EPYC), summing to 65 s.", "r²SCAN single point with band energies, 3 runs (5 atoms, bands at 41 k-points): from 7 s (150 k-points) to 7 s (108 k-points) on 4 vCPUs (AMD EPYC), summing to 21 s.", "Together these used 5.7 vCPU-minutes."]}}